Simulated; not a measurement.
{"formula": "BaP4O11", "space_group": "P2_1/c", "property": "refractive index and optical absorption", "method": {"name": "r²SCAN by independent particles, moved to HSE06's gap, without excitons, local fields, phonons or spin–orbit coupling", "program": "dft", "known_error": "In our tests on 54 crystals with direct gaps over 1.2 eV, it missed the refractive index measured below the gap by 3% on average, while Abbe numbers were about a quarter too high, and absorption near the edge was often only half the measured."}, "notes": ["The onsets share the error of HSE06's gap. In our tests on 19 crystals other than halides to which it gave over 6 eV, HSE06 missed the measured gap, mostly an edge of absorption, by 0.65 eV on average, and was usually too narrow.", "The remaining notes are on the crystal's structure and ground state.", "The gap in r²SCAN is typically 20 to 30% too narrow, by our tests."], "caution": "The crystal's structure or ground state is in some doubt; see the notes after the results.", "structure": {"cell": {"a": 6.559, "b": 21.686, "c": 8.434, "beta": 110.11}, "sites": [["Ba", "4e", -0.0434, 0.1088, 0.352], ["P", "4e", 0.3374, 0.0648, 0.8076], ["P", "4e", 0.4169, 0.683, 0.5939], ["P", "4e", 0.4518, 0.6956, 0.9581], ["P", "4e", 0.3555, 0.0342, 0.1522], ["O", "4e", 0.1773, 0.0509, 0.642], ["O", "4e", 0.2191, 0.6582, 0.47], ["O", "4e", 0.2505, 0.6813, -0.0085], ["O", "4e", 0.1763, 0.0369, 0.2183], ["O", "4e", 0.2493, 0.0427, -0.0519], ["O", "4e", 0.3848, 0.7097, 0.7555], ["O", "4e", 0.4457, 0.5721, 0.2862], ["O", "4e", 0.3528, 0.1566, 0.4882], ["O", "4e", 0.384, 0.1362, 0.84], ["O", "4e", 0.4283, 0.5385, 0.656], ["O", "4e", 0.5331, 0.735, 0.5279]], "relaxed_in": "r²SCAN", "starting_structure": "a calculated one from the Materials Project"}, "values": {"refractive_index_at_long_wavelengths": 1.48, "electronic_permittivity": 2.2, "refractive_index_at_589_nm": 1.49, "refractive_index_at_589_nm_by_polarisation": {"along b": 1.48, "along c": 1.49, "perpendicular to the bc plane": 1.51}, "birefringence_at_long_wavelengths": 0.036, "birefringence_at_589_nm": 0.037, "abbe_number": 77, "onset_of_direct_absorption_at_1_per_μm_eV": 7.91, "onset_above_band_gap_eV": 0.81, "onset_of_direct_absorption_at_10_per_μm_eV": 8.98, "direct_absorption_at_589_nm_per_μm": 0, "efficiency_of_an_ideal_solar_cell_0.5_μm_thick_by_direct_absorption_percent": 0.0}, "ground_state": {"method": "r²SCAN", "program": "dft", "energy_above_hull_meV_per_atom": 14, "magnetic_order": "none"}, "notes_on_the_results": {"notes": ["Every transition is moved up by 1.06 eV, which makes the least direct gap 7.14 eV, as in HSE06. The band gap in HSE06 is 7.11 eV, and without phonons nothing is absorbed between the two.", "The transition across r²SCAN's least direct gap, at Γ, is weak: its Kane energy 2|p|²/m is 0.03 eV, as a mean over polarisations. That is summed over the 4 transitions within about 0.03 eV of the lowest. The first transition at that point whose mean Kane energy is 1 eV or more lies 1.74 eV higher.", "Direct absorption that is under 1 per μm, but can still matter in a thick piece, begins at the least direct gap of 7.14 eV.", "Some polarisation reaches 1 per μm at 7.81 eV, and at 8.16 eV all of them do, a spread of 0.35 eV. The first polarisation lies along b and the last nearly perpendicular to the bc plane, 90° apart.", "Up to 14 eV, the mean ε₂, smoothed by 0.1 eV, has a peak of 2.5 at 11.0 eV.", "The remaining notes are on the crystal's structure and ground state.", "The crystal's relaxation moved far from the starting structure.", "Another structure of this formula, one from the Materials Project in space group P2_1/c too but with its atoms arranged differently, lies 9 meV per atom below the crystal."]}, "run_times": {"this_property": ["HSE06 single point with band energies (64 atoms, 6 k-points, bands at 6 k-points): 63 s on 32 vCPUs (Intel Xeon).", "r²SCAN single point with independent-particle optics (64 atoms, 20 k-points, 451 bands, k·p interpolation between the k-points): 2.8 min on 16 vCPUs (Intel Xeon).", "r²SCAN single point with independent-particle optics (64 atoms, 20 k-points, 1 k-point for the optics, 167 empty bands): 2.1 min on 16 vCPUs (Intel Xeon).", "Together these used 1.8 vCPU-hours."]}}